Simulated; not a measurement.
{"formula": "TaVRu", "space_group": "I4mm", "property": "magnetocrystalline anisotropy and orbital moments", "method": {"name": "r²SCAN with spin–orbit coupling, in the projected form, by second variation, summed by tetrahedra", "program": "dft", "known_error": "On 20 ferromagnetic metals in our tests, given their measured structures and orders, it had the measured easy direction for 16 and the anisotropy constant within a factor of two for 10, but another order can reverse its sign. r²SCAN has no unique form for spins that can tilt. On 60 random magnets with small cells, in the DFT code but with smearing, older PAW data and coarser k-meshes, the spin–orbit part in its multicollinear form, which we trust less, differed from the projected form's by a median of 21%, and had the other sign for 6. In the projected form, second variation came within 10% of self-consistent runs for 56 of the 58 of those that had both."}, "notes": ["With so heavy an element, second variation can be a third off a self-consistent result.", "The anisotropy is for 0 K, and includes the dipolar energy. We haven't tested the orbital moments against measurements."], "caution": "The crystal's structure or ground state is in some doubt; see the notes after the results.", "values": {"anisotropy_constant_MJ_per_m3": -2.37, "anisotropy_energy_meV_per_magnetic_atom": -0.66, "easy_plane_at_right_angles_to": "c", "direction_is_clear_of_the_k_point_error": true, "orbital_moments_μB": {"spins along c": {"Ta": -0.001, "V": -0.021, "Ru": 0.007}, "spins along a": {"Ta": -0.008, "V": -0.02, "Ru": 0.009}}}, "structure": {"cell": {"a": 3.084, "c": 9.398}, "sites": [["Ta", "2a", 0, 0, 0], ["V", "2a", 0, 0, 0.3312], ["Ru", "2a", 0, 0, 0.6714]], "relaxed_in": "r²SCAN", "starting_structure": "a calculated one from the Alexandria database"}, "ground_state": {"method": "r²SCAN", "program": "dft", "energy_above_hull_meV_per_atom": 56, "magnetic_order": "antiferromagnetic", "kind_of_order_is_decided_in_this_method": false}, "notes_on_the_results": {"notes": ["In the calculated order, spins are parallel out to 4.36 Å, and opposed in all of the V–V pairs at 5.18 Å and in none at 6.17 Å. The real crystal's pattern can be another.", "Spin–orbit coupling is added to the collinear state by second variation. In r²SCAN the spin moments within atomic spheres are Ta ±0.06, V ±0.46, Ru ±0.09 μB.", "The spins lie in the plane at right angles to c. Along c they cost 0.66 meV per magnetic atom more, so K = −2.37 MJ/m³, to within about 0.08 from the k-points and how they are summed.", "In meV per magnetic atom, the energy along a less that along c is made of −0.62 from spin–orbit coupling in second variation with smearing, −0.04 from removing the smearing and +0.00 from the dipolar fields between the atoms (without a sample's shape). Half the change in each element's spin–orbit energy is Ta −0.44, V −0.08, Ru −0.07. That splits what two elements cause together equally between them, and would add up to the first part if second order were exact.", "Orbital moments are means over a site's atoms, projected on orthogonalised (Löwdin) atomic orbitals, in second variation, and positive where parallel to the atom's spin.", "The dipolar part is summed over the spin density of the run without spin–orbit coupling. It leaves out each atom's field on itself, taking an atom to be all the points that lie nearest to it.", "In its projected form, r²SCAN sees the spin density only along the direction that is being tested, so a tilt of the spins away from that direction has no exchange field.", "The finest k-mesh has 3,456 points. The directions' energies are summed on it by tetrahedra, which have no smearing but converge more slowly with the k-mesh. The density, the spin and orbital moments and the elements' shares have a Gaussian smearing of 0.1 eV. The PAW data and the cutoff, of 495 eV, are the defaults of the DFT code.", "The remaining notes are on the crystal's structure and ground state.", "The magnetic order is undecided, since the lowest states are too close to rank with confidence. DFT often gives a metal weak moments that the real one lacks, so this one's may not be real."]}, "run_times": {"this_property": ["r²SCAN single point (6 atoms, 432 k-points, spin-polarised): 15 s on 4 vCPUs (Intel Xeon).", "NumPy and SciPy, dipolar sum over the spin density: 2 s on 4 vCPUs (Intel Xeon).", "r²SCAN single point with force-theorem magnetic anisotropy, continued from the converged state (6 atoms, 432 k-points, 3,456-point k-mesh for the non-self-consistent bands, spin-polarised): 3.3 min on 4 vCPUs (Intel Xeon).", "Together these used 14 vCPU-minutes."]}}